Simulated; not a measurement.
{"formula": "KNp2Cl8", "space_group": "P-1", "property": "magnetic ordering temperature, exchange couplings and magnons", "method": {"name": "r²SCAN linear response, with a classical Monte Carlo", "program": "The DFT code and UppASD 6.0.2", "known_error": "Our tests had too few crystals with such spins to give its error, but a weak ferromagnet's temperature can be over ten times too high."}, "notes": ["These values belong to the calculated collinear order, which may well not be the real one, and another order would have others.", "The spins are turned slightly, with all the electrons free to relax, and the energy is mapped on E = −Σ J e·e over pairs of unit vectors, so a positive J favours parallel spins.", "The response is on a k-mesh of 324 points, with 122 empty bands and a smearing of 0.1 eV.", "The response leaves out the U with which the crystal was relaxed.", "The Curie–Weiss temperature is much rougher than an ordering temperature, and can have the wrong sign where couplings compete.", "The remaining notes are on the crystal's structure and ground state.", "The ground state's moments on neptunium are the spins alone, without the orbital moments that spin–orbit coupling brings. The real moments on neptunium, and their order, may be quite different, or they may vanish.", "An order of f orbitals can distort a crystal far more here than it really does.", "r²SCAN+U can choose the wrong magnetic order, or give one to a crystal that really has none."], "caution": "Some of these results are doubtful; see the notes after them.", "structure": {"cell": {"a": 5.465, "b": 7.281, "c": 7.881, "alpha": 111.86, "beta": 93.87, "gamma": 97.01}, "sites": [["K", "1a", 0, 0, 0], ["Np", "2i", 0.4895, 0.6731, 0.3152], ["Cl", "2i", 0.0092, 0.7065, 0.224], ["Cl", "2i", 0.2214, 0.3808, 0.4107], ["Cl", "2i", 0.3585, 0.9344, 0.646], ["Cl", "2i", 0.4696, 0.6964, 0.9542]], "relaxed_in": "r²SCAN+U (U = 1 eV on Np)", "starting_structure": "a calculated one from the Alexandria database"}, "values": {"curie_temperature_K": null}, "ground_state": {"method": "r²SCAN+U", "program": "dft", "energy_above_hull_meV_per_atom": 27, "magnetic_order": "ferromagnetic", "kind_of_order_is_decided_in_this_method": false}, "notes_on_the_results": {"notes": ["Because of the f moments of Np, none of the figures below is given as a value.", "An oxide or a halide without a gap is often a false metal, whose couplings can be far from the real crystal's.", "In this calculation it is a metal. Its spins are Np 3.50 μB, with what they induce around them. Spin–orbit coupling is left out, and the functional describes the f moments of Np badly, so what follows may be far from the truth.", "The chief couplings in meV, each with the first atom's number of such neighbours: Np–Np +10.8 (1 at 4.51 Å), +8.4 (1 at 4.55 Å), +0.25 (1 at 4.68 Å), −0.12 (2 at 5.46 Å), +0.8 (1 at 7.60 Å).", "All of one atom's couplings add up to: Np +20.6 meV. The model fades them out between 7 and 14 Å, and each sum is of the faded ones, though the chief couplings are given whole.", "In the model this order is stable against every small turn, so no spiral, canting or other order lies lower.", "In a classical Monte Carlo (UppASD) it orders at 27 K, against 80 K in mean field. The Curie–Weiss temperature is +80 K.", "Magnons, by UppASD's linear spin-wave theory without anisotropy: their band is 23 meV wide, and the stiffness D of ħω = Dq² is 16 meV Å², the geometric mean of three principal values that run from 6.5 to 82. That is an exchange stiffness A of 0.16 pJ/m. The higher magnons would be broadened by the electrons' spin flips.", "The remaining notes are on the crystal's structure and ground state.", "The crystal's relaxation began in space group C2/m with 11 atoms in the primitive cell, and didn't keep that symmetry.", "The magnetic order is undecided, since the lowest states are too close to rank with confidence.", "The ground state's Fermi level lies about 0.2 eV above a gap of about 0.6 eV, with 1 electron between them for every 11 atoms, and about 0.2 eV below a gap of about 1.5 eV, with 1 hole between them for every 11 atoms.", "The crystal comes out as a metal with its U, which suits insulators: a U favours moments, and an order of charges or orbitals that would open a gap can be missed."]}, "run_times": {"this_property": ["r²SCAN single point (11 atoms, 60 k-points, spin-polarised, light settings): 21 s on 16 vCPUs (Intel Xeon).", "r²SCAN single point with exchange couplings (11 atoms, 324 k-points, spin-polarised): 11 min on 16 vCPUs (AMD EPYC).", "UppASD, classical Heisenberg Monte Carlo temperature scan with the model's ground state and spin waves (2 spins and 86 couplings per cell, supercells of some thousands of spins): 21 s on 16 vCPUs (AMD EPYC).", "Together these used 3.2 vCPU-hours."]}}